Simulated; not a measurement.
{"formula": "Mg3SeO6", "space_group": "R-3", "property": "relaxed structure and formation energy", "method": {"name": "r²SCAN", "program": "dft", "known_error": "On oxides and halides in our tests, it missed measured formation enthalpies by 0.07 eV per atom and volumes by 1% on average. Its competing phases and elements may have used one too. Put on one zero, their energies agreed within 0.13 meV per atom in nine of ten, but about one magnetic run in fifty ended in another state."}, "notes": ["A learned potential took the relaxation's first steps, and DFT finished it. No distortion of lower symmetry was looked for, except any that an order of spins or orbitals brings, so the crystal may be unstable against one.", "The hull is built from a list of measured and predicted phases of these elements, in the same method. Most of those were relaxed by a learned potential and then loosely by DFT, which in a few left the potential's cell as it was.", "A label such as Se1 counts that element's sites, in the structure's order.", "The formation energy is relative to hcp Mg, trigonal Se and O₂ molecules.", "Our list of phases has no other structure of this formula, so none was compared.", "The gap in r²SCAN is typically 20 to 30% too narrow, by our tests."], "values": {"formation_energy_eV_per_atom": -2.115, "energy_above_hull_meV_per_atom": 14, "cohesive_energy_eV_per_atom": 4.59, "band_gap_eV": 3.35, "gap_is_direct": false, "least_direct_gap_eV": 3.63, "density_g_per_cm3": 4.04, "volume_Å3_per_atom": 10.18, "magnetic_order": "none", "dimensions_of_bonding": 3, "is_polar": false, "nearest_neighbours_Å": {"Se–O": 1.8, "Mg–O": 2.03}, "neighbours": {"Mg": "6 O at 2.03 to 2.23 Å", "Se1": "6 O at 1.80 Å [SeO₆ octahedron, angles 87 to 93°]", "Se2": "6 O at 1.80 Å [SeO₆ octahedron, angles 87 to 93°]", "O1": "1 Se at 1.80 Å and 3 Mg (1 at 2.04, 1 at 2.09 and 1 at 2.10 Å)", "O2": "1 Se at 1.80 Å and 3 Mg (1 at 2.03, 1 at 2.08 and 1 at 2.23 Å)"}, "shortest_distances_of_other_pairs_Å": {"Mg–Mg": 3.09}, "lowest_mixture_of_other_formulas": [{"formula": "MgSeO4", "space_group": "Cmcm", "share_of_atoms": 0.6, "formation_energy_eV_per_atom": -1.567, "structure_is_from": "the Materials Project"}, {"formula": "MgO", "space_group": "Fm-3m", "share_of_atoms": 0.4, "formation_energy_eV_per_atom": -2.973, "structure_is_from": "the Materials Project"}], "energy_above_that_mixture_meV_per_atom": 14}, "structure": {"cell": {"a": 8.381, "c": 10.038}, "sites": [["Mg", "18f", 0.0419, 0.2658, 0.2085], ["Se", "3a", 0, 0, 0], ["Se", "3b", 0, 0, 0.5], ["O", "18f", 0.0279, 0.1825, 0.8913], ["O", "18f", 0.0297, 0.1934, 0.4023]], "relaxed_in": "r²SCAN", "before_relaxation": {"source": "a calculated one from the Alexandria database", "space_group": "R-3", "cell": {"a": 8.487, "c": 10.185}, "sites": [["Mg", "18f", 0.042, 0.265, 0.2086], ["Se", "3a", 0, 0, 0], ["Se", "3b", 0, 0, 0.5], ["O", "18f", 0.0285, 0.183, 0.8906], ["O", "18f", 0.0305, 0.1949, 0.4025]]}}, "notes_on_the_results": {"notes": ["Through its 6 O, Mg shares edges with 4 Mg and 2 Se, and corners with 4 Mg (Mg–O–Mg 117 to 118°) and 2 Se. Through its 6 O, each Se shares edges with 6 Mg, and corners with 6 Mg.", "The relaxed crystal is itself among the listed phases, one built by analogy with a form of Mg₃TeO₆.", "No moments survive from a start with parallel spins.", "The band gap is indirect, from the zone-boundary point k = (0.5, 0.5, 0) to Γ. The least direct gap lies at Γ. Here k is in the reciprocal axes of the conventional cell."]}, "run_times": {"relaxation_and_ground_state": ["The learned potential PET-MAD, first guess at the structure, which DFT may not use (20 atoms): 13 s on 4 vCPUs (AMD EPYC).", "r²SCAN single point, 2 runs (20 atoms): 15 s (54 k-points, spin-polarised) and 17 s (196 k-points) on 4 vCPUs (AMD EPYC).", "r²SCAN relaxation (20 atoms, 54 k-points, 4 steps): 10 s on 16 vCPUs (AMD EPYC).", "r²SCAN single point with band energies (20 atoms, 54 k-points, bands at 63 k-points): 8 s on 16 vCPUs (AMD EPYC).", "r²SCAN single point with band energies (20 atoms, 54 k-points, bands at 25 k-points): 13 s on 4 vCPUs (AMD EPYC).", "Together these used 8.7 vCPU-minutes."]}}